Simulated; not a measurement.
{"formula": "MgHgSe2", "space_group": "P-4m2", "property": "point defect", "of": {"defect": "Mg on Hg's site"}, "method": {"name": "r²SCAN+rVV10 supercell at one k-point, searched from several starting structures in PBEsol, corrected for its size, and set against HSE06's band edges", "program": "VASP 6.6.1, with our DFT code for the band edges and the permittivity, and pydefect 0.10.1 for the correction"}, "notes": ["Charges from +2 to −2 were calculated, in a supercell of 48 atoms whose images lie 11.3 Å apart. There, at one mean-value k-point, away from Γ, VASP relaxed 14 defect structures with PBEsol, and then, with r²SCAN+rVV10, the best at each charge that the defect held. A relaxation stops, often at its first step in the second functional, once it is predicted to gain under 4 meV more in the first or 8 meV in the second, and that gain is counted. One that runs out of steps may have up to 50 meV left. The size correction (after Kumagai and Oba) uses a static permittivity of 10.6 to 14.7 by axis.", "An electron that might trap itself beside it wasn't sought. Only the nearest neighbours are listed, so longer bonds may be left out.", "The remaining notes are on the crystal's structure and ground state.", "Without spin–orbit coupling, a narrow gap in r²SCAN+rVV10 of a compound of Sb, Te, Hg or Tl can be too wide as well as too narrow."], "caution": "Some of these results are doubtful; see the notes after them.", "structure": {"cell": {"a": 4.298, "c": 5.941}, "sites": [["Mg", "1a", 0, 0, 0], ["Hg", "1c", 0.5, 0.5, 0.5], ["Se", "2g", 0, 0.5, 0.2355]], "relaxed_in": "r²SCAN+rVV10", "starting_structure": "a guess, made by putting other elements into a structure that a learned potential had relaxed, and scaling its cell"}, "values": {"host_band_gap_eV": 1.51, "stable_charges": [0], "transition_levels": [], "formation_energy_with_fermi_level_at_valence_band_top_eV": {"+2": 0.48, "0": -0.05}, "formation_energy_with_fermi_level_in_mid_gap_eV": -0.05, "growth_for_these_energies": {"favours_the_defect": "most", "chemical_potentials_from_elements_at_0_K_eV": {"Mg": -2.44, "Hg": 0.0}, "in_equilibrium_with": ["the phases into which the crystal would decompose, in its place", "solid HgSe from the Materials Project", "solid MgSe from the Materials Project"]}}, "ground_state": {"method": "r²SCAN+rVV10", "program": "our DFT code", "energy_above_hull_meV_per_atom": 37, "magnetic_order": "none"}, "notes_on_the_results": {"notes": ["Aligned by the mean electrostatic potential, HSE06's valence-band top lies 0.28 eV below r²SCAN+rVV10's, and its conduction-band bottom 0.21 eV above r²SCAN+rVV10's, whose gap is 1.02 eV with the supercell's settings. These values leave out spin–orbit coupling, which narrows the ground state's gap by 0.10 eV. Unless it is said below, a deep level stays put while those edges move, so its depth changes by that edge's shift.", "The defect is neutral at every Fermi level, with no level in the gap. No positive state was found to be stable in the gap (though the crossing (+2/0) lies only 0.27 eV inside the valence band).", "At a charge of 0, it has 4 Se at 2.59 Å, where Hg had 4 Se at 2.66 Å.", "At a charge of +2 it or the atoms near it can rearrange, but the best such structure that was found misses being stable by 0.54 eV where it comes nearest: it has 4 Se at 2.48 to 2.62 Å, where Hg had 4 Se at 2.66 Å, and lies 0.5 Å off the site, and 2 Se atoms have moved 1.0 Å off their sites, and two Se have formed a bond of 2.44 Å.", "These energies put the crystal 37 meV per atom above its competing phases of other formulas, so it is taken as level with them, which narrows the chemical potentials' range or fixes them.", "When neutral it costs about nothing, so it mixes freely with the host.", "Another form of this crystal is 2 meV per atom lower, so this one may be unstable to a distortion that this supercell can't hold."], "on_the_method": {"known_error": "This sort of defect wasn't checked systematically, but donors' levels deeper than 0.1 eV were 0.4 eV from measured ones on average, and anion vacancies' 0.6 eV; formation energies were 0.5 eV off for Schottky and Frenkel pairs, nearly all in halides, and a like calculation of neutral oxygen vacancies was 0.8 eV off."}}, "run_times": {"this_property": ["Our DFT code, r²SCAN single point, 2 runs (4 atoms): 6 s (96 k-points) and 11 s (360 k-points) on 4 vCPUs (AMD EPYC).", "Our DFT code, r²SCAN single point with band energies, 2 runs (4 atoms, 96 k-points): 6 s (bands at 3 k-points) and 12 s (bands at 78 k-points) on 4 vCPUs (AMD EPYC).", "Our DFT code, HSE06 single point with band energies (4 atoms, 245 k-points, bands at 3 k-points): 43 s on 16 vCPUs (AMD EPYC).", "Our DFT code, r²SCAN single point with band energies (4 atoms, 245 k-points, bands at 4 k-points): 6 s on 4 vCPUs (AMD EPYC).", "Our DFT code, r²SCAN DFPT Γ-point phonons, permittivity and Born charges with their ground state (4 atoms, 192 k-points, 800-point k-mesh for the density and further k-points of its own for the field's response): 79 s on 4 vCPUs (AMD EPYC).", "Our DFT code, r²SCAN DFPT Γ-point phonons with their ground state (4 atoms, 768 k-points): 23 s on 16 vCPUs (AMD EPYC).", "pydefect, finite-size charge corrections, 14 runs: 2 to 4 s each on 4 vCPUs (AMD EPYC), summing to 34 s.", "Its runs, timed or not, include those on the perfect crystal, and any on an element, but not those behind its hull of competing phases."]}}